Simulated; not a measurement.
{"material": "amorphous SiO₂/largely crystalline HfO₂ with an oxide layer of 75% Al and 25% Gd", "family": "dipole layers between amorphous silica and largely crystalline hafnia", "design": {"dopant": "Al", "codopant": "Gd", "share": 25}, "added_cations_1e14_per_cm2": {"Al": 5.44, "Gd": 1.81}, "method": "Learned potentials made this structure. NEP89 quenched the two films, and PET-MAD relaxed them, and then, with every mass set to 25 u, melted the middle of the stack at 5000 K, held it at 3200 K for 4.5 ps, cooled it to 1400 K in 9 ps and then to 100 K, and relaxed it. r²SCAN in VASP at 420 eV (PAW, Γ point, dipole correction) then relaxed it for up to 12 steps, towards 0.12 eV/Å. Atoms tagged 0 stayed where the potentials put them, and those tagged 2 moved as one body. A threshold shift is the vacuum step of a blank, which is the same stack with a layer of HfO₂, less this stack's. The learned potential is poor for open 4f shells, so it melted Y in place of Gd, and only the DFT relaxation tells the two apart. There Gd is trivalent, with its 4f electrons held in the core, so their levels are left out of the gap. Our DFT code has no PAW file of Eu, Gd or Yb with 4f in the core, so VASP calculated these cells. The undoped ones are our DFT code's.", "check_against_measurements": "This method missed its check: for six elements, differences between mean shifts were 0.32 V off, where 0.25 was allowed and predicting no change gives 0.44. That supports a large change's direction, and not its size. The other quantities are unchecked. Measured with Al alone, in other stacks: +40 mV for each 10¹⁴/cm² (Suarez-Segovia et al., IEEE Electron Device Letters), and +0.12 V for 0.56 nm of its oxide (Zheng et al., IEEE Transactions on Electron Devices, 2022). Measured with Gd alone, in other stacks: about −0.35 V from a cap of unknown dose, though +0.11 V without the gate's silicon overlayer (Caraveo-Frescas et al., Applied Physics Letters, 2012).", "limits": "There is no silicon channel, gate metal or fixed charge, and the layer was put at the interface by hand. The potentials have no explicit long-range electrostatics. PET-MAD's energies favour large dipoles more than r²SCAN's do, so it probably exaggerates differences between layers. The slab's free faces can set its gap. The melt's height is fixed by an assumed volume for each oxide, which the added thickness mostly repeats.", "note": "This is one small glass. Its step scatters from glass to glass by 0.6 to 1.2 V, depending on the layer, so only the mean of many is a prediction. A state's shares are of its weight inside VASP's PAW spheres, and another division would give other shares.", "zero_of_the_shifts": "The blank only adds HfO₂ to HfO₂, which should shift nothing, yet its vacuum step lies 0.26 ± 0.05 V from that of the stack with no layer, for an unknown cause. So the zero of these shifts is unsure by about that much, and those from the blank were mostly more negative than the measured ones. This layer's mean shift is negative from the blank and positive from the stack with no layer, so the calculation doesn't show which way it moves a threshold.", "threshold_shift_of_all_cells_V": {"mean": -0.094, "standard_error": 0.076, "cells": 127, "mean_from_the_stack_with_no_layer": 0.171}, "r2SCAN": {"vacuum_step_hafnia_less_silica_eV": -2.119, "slab_gap_eV": 4.298, "highest_filled_state_shares": {"O": 0.96, "Si": 0.0, "Hf": 0.03, "Al": 0.0, "Gd": 0.01}, "lowest_empty_state_shares": {"O": 0.14, "Si": 0.0, "Hf": 0.85, "Al": 0.0, "Gd": 0.0}, "threshold_shift_V": -0.267, "largest_force_left_eV_per_angstrom": 0.34, "dopants": {"Al": {"effective_coordination_number": 4.18, "oxygen_bond_angstrom": 1.8, "share_of_its_oxygens_on_Si": 0.25, "share_of_its_oxygens_on_Hf": 0.65}, "Gd": {"effective_coordination_number": 5.19, "oxygen_bond_angstrom": 2.298, "share_of_its_oxygens_on_Si": 0.7, "share_of_its_oxygens_on_Hf": 0.6}}, "Si_O_Si_bridges": 43, "oxygens_on_one_Si": 11, "O_O_bonds": 0}, "structure_from_the_learned_potentials": {"cell_angstrom": [10.5, 10.5, 29.0], "elements": "O Si Si Si O O O Si O O O Si Si O Si O Si Si Si O Si O O Si O O O Si Si O O O O O Si O O Si O O Si O O O O Si O O Si O O O O Si O Si O O O Si Si O O Si O O O O O O O O Hf O O Hf O O O O Hf O O Hf Hf O Hf O O O Hf O Hf O O O O O Hf O Hf O O O Hf O O Hf O O Hf Hf O O Hf O O O O Hf Hf O O O O Hf O Hf O O Hf O O O Hf O O O Hf O Hf O O Hf O Al Al Al Al O O Gd Gd O Al Al O O O O O O O O", "tags": "11100011111001000110111001011001110001011000001100101011000001110010000121212211121221122211111221212111221211112122221122111122221211222222112111111111111111111111", "positions_angstrom": [[5.099, 10.065, 14.793], [3.806, 3.896, 11.596], [6.355, 7.426, 9.432], [1.159, 3.825, 6.147], [6.919, 7.622, 6.163], [6.469, 1.469, 6.384], [0.173, 4.468, 10.208], [0.687, 4.704, 11.757], [8.51, 2.569, 10.548], [10.143, 8.502, 11.736], [4.664, 10.314, 12.104], [8.874, 3.632, 6.473], [10.361, 4.846, 8.648], [5.178, 1.873, 16.18], [3.841, 4.795, 5.951], [1.033, 4.197, 7.734], [7.846, 0.888, 7.062], [7.872, 1.107, 10.197], [4.777, 1.189, 11.315], [4.77, 3.497, 5.552], [6.325, 5.551, 12.101], [9.005, 0.069, 10.771], [3.724, 4.952, 14.478], [8.081, 8.376, 7.047], [1.217, 0.791, 8.384], [7.457, 4.427, 12.012], [1.856, 8.238, 7.565], [5.092, 5.844, 14.868], [2.408, 0.26, 9.613], [8.982, 2.022, 6.766], [10.392, 9.069, 9.016], [4.51, 2.556, 12.201], [5.641, 8.638, 10.242], [6.32, 5.893, 13.748], [2.26, 1.358, 7.281], [3.602, 4.779, 7.55], [3.718, 9.927, 8.774], [10.302, 9.576, 10.571], [2.317, 4.683, 5.359], [6.392, 8.528, 12.849], [4.437, 0.428, 15.906], [7.567, 8.204, 8.606], [1.594, 2.268, 6.132], [10.159, 4.002, 5.521], [4.715, 6.122, 5.629], [6.066, 3.047, 6.435], [4.738, 5.146, 12.016], [6.296, 1.195, 10.696], [0.318, 7.854, 8.04], [0.245, 6.421, 8.814], [1.347, 10.193, 10.706], [8.157, 9.908, 6.506], [4.758, 10.276, 17.432], [4.162, 3.597, 8.493], [10.035, 3.836, 12.498], [5.173, 8.792, 11.815], [7.372, 3.883, 5.911], [3.384, 2.216, 8.094], [7.768, 0.681, 8.647], [3.17, 9.232, 7.398], [5.41, 7.195, 6.639], [3.954, 3.937, 10.002], [6.645, 6.393, 10.702], [8.565, 3.261, 12.033], [5.585, 6.609, 8.154], [2.811, 0.039, 6.505], [3.396, 1.254, 10.428], [9.612, 7.793, 6.919], [8.996, 4.578, 7.795], [4.389, 8.449, 6.707], [5.712, 3.369, 8.007], [3.892, 7.85, 12.022], [4.164, 10.431, 23.213], [1.282, 8.452, 14.258], [5.636, 10.432, 21.828], [2.904, 10.418, 19.403], [2.872, 8.689, 23.585], [8.157, 6.93, 21.633], [4.209, 8.796, 19.521], [6.944, 8.643, 19.838], [1.169, 10.118, 15.439], [8.16, 3.431, 21.635], [1.864, 9.852, 17.636], [4.164, 3.432, 23.215], [6.748, 5.184, 22.119], [4.287, 1.435, 19.423], [8.363, 6.756, 16.015], [5.632, 6.933, 21.825], [0.065, 1.681, 23.636], [0.065, 8.683, 23.638], [5.865, 1.675, 18.223], [9.511, 8.806, 19.527], [8.706, 3.527, 19.565], [4.288, 5.211, 19.795], [1.77, 5.01, 20.024], [2.911, 10.433, 21.627], [5.312, 8.68, 23.641], [1.686, 8.668, 19.959], [9.416, 3.431, 23.216], [4.603, 6.917, 18.007], [1.498, 5.186, 22.114], [1.874, 1.682, 19.964], [7.12, 5.168, 19.945], [1.566, 6.692, 18.167], [1.502, 1.684, 22.112], [0.38, 6.935, 21.823], [7.364, 3.308, 17.988], [6.752, 1.682, 22.121], [9.718, 5.367, 19.688], [6.944, 1.582, 19.988], [5.795, 8.548, 18.134], [8.441, 6.927, 19.489], [5.636, 3.433, 21.828], [7.105, 6.777, 17.953], [1.5, 8.684, 22.111], [0.385, 10.433, 21.822], [0.063, 5.183, 23.638], [5.31, 5.183, 23.641], [9.577, 7.059, 17.586], [3.109, 3.362, 19.528], [9.414, 6.932, 23.215], [8.162, 10.426, 21.635], [5.497, 5.048, 16.242], [9.97, 3.808, 17.868], [2.188, 3.938, 17.764], [8.449, 0.1, 19.639], [2.909, 3.434, 21.631], [9.419, 10.43, 23.214], [8.123, 5.184, 23.589], [8.125, 1.684, 23.59], [0.498, 8.458, 18.21], [2.869, 5.188, 23.585], [4.503, 7.327, 14.974], [0.13, 0.76, 14.352], [6.75, 8.682, 22.118], [2.905, 6.942, 21.629], [0.384, 3.434, 21.823], [2.873, 1.685, 23.584], [4.161, 6.934, 23.214], [5.313, 1.682, 23.641], [3.145, 6.92, 19.509], [8.19, 2.172, 13.128], [8.123, 8.682, 23.591], [5.746, 5.208, 18.353], [8.696, 1.73, 16.026], [8.691, 3.371, 16.689], [10.426, 7.66, 13.197], [6.546, 9.185, 14.446], [8.944, 1.227, 14.302], [7.968, 10.28, 14.606], [7.386, 0.074, 17.858], [2.874, 6.957, 13.525], [3.67, 3.521, 16.135], [4.737, 3.428, 18.139], [0.747, 4.993, 18.505], [8.324, 10.283, 16.349], [8.403, 4.834, 15.826], [0.803, 6.168, 12.538], [9.244, 7.337, 14.412], [2.879, 0.814, 15.607], [9.526, 1.682, 19.577], [2.233, 4.142, 11.963], [9.986, 9.652, 16.67], [7.066, 8.539, 16.126]]}, "structure_after_r2SCAN": {"cell_angstrom": [10.5, 10.5, 29.0], "elements": "O Si Si Si O O O Si O O O Si Si O Si O Si Si Si O Si O O Si O O O Si Si O O O O O Si O O Si O O Si O O O O Si O O Si O O O O Si O Si O O O Si Si O O Si O O O O O O O O Hf O O Hf O O O O Hf O O Hf Hf O Hf O O O Hf O Hf O O O O O Hf O Hf O O O Hf O O Hf O O Hf Hf O O Hf O O O O Hf Hf O O O O Hf O Hf O O Hf O O O Hf O O O Hf O Hf O O Hf O Al Al Al Al O O Gd Gd O Al Al O O O O O O O O", "tags": "11100011111001000110111001011001110001011000001100101011000001110010000121212211121221122211111221212111221211112122221122111122221211222222112111111111111111111111", "positions_angstrom": [[4.786, 9.135, 14.389], [3.929, 3.866, 11.654], [6.408, 7.333, 9.374], [1.159, 3.825, 6.147], [6.919, 7.622, 6.163], [6.469, 1.469, 6.384], [0.131, 4.324, 10.144], [0.67, 4.474, 11.658], [8.408, 2.626, 10.509], [10.048, 8.437, 11.663], [4.882, 10.125, 12.027], [8.874, 3.632, 6.473], [10.361, 4.846, 8.648], [5.111, 0.994, 15.687], [3.841, 4.795, 5.951], [1.033, 4.197, 7.734], [7.846, 0.888, 7.062], [7.866, 1.129, 10.177], [4.817, 1.08, 11.304], [4.77, 3.497, 5.552], [6.439, 5.742, 12.109], [9.006, 0.104, 10.798], [3.668, 4.258, 13.985], [8.081, 8.376, 7.047], [1.217, 0.791, 8.384], [7.593, 4.55, 12.122], [1.856, 8.238, 7.565], [4.876, 5.177, 14.673], [2.385, 0.233, 9.615], [8.982, 2.022, 6.766], [10.392, 9.069, 9.016], [4.573, 2.455, 12.219], [5.484, 8.438, 10.113], [6.34, 5.599, 13.936], [2.26, 1.358, 7.281], [3.602, 4.779, 7.55], [3.718, 9.927, 8.774], [10.274, 9.564, 10.564], [2.317, 4.683, 5.359], [5.997, 7.617, 12.548], [4.245, -0.381, 15.481], [7.567, 8.204, 8.606], [1.594, 2.268, 6.132], [10.159, 4.002, 5.521], [4.715, 6.122, 5.629], [6.066, 3.047, 6.435], [4.842, 5.222, 11.967], [6.292, 1.153, 10.644], [0.318, 7.854, 8.04], [0.245, 6.421, 8.814], [1.311, 10.186, 10.714], [8.157, 9.908, 6.506], [4.501, 9.447, 16.994], [4.162, 3.597, 8.493], [10.106, 3.538, 12.45], [4.879, 8.54, 11.6], [7.372, 3.883, 5.911], [3.384, 2.216, 8.094], [7.768, 0.681, 8.647], [3.17, 9.232, 7.398], [5.41, 7.195, 6.639], [4.077, 3.85, 10.044], [6.837, 6.292, 10.56], [8.522, 3.213, 12.043], [5.585, 6.609, 8.154], [2.811, 0.039, 6.505], [3.392, 1.149, 10.508], [9.612, 7.793, 6.919], [8.996, 4.578, 7.795], [4.389, 8.449, 6.707], [5.712, 3.369, 8.007], [3.443, 7.888, 11.788], [3.95, 9.548, 22.648], [1.091, 7.945, 14.101], [5.423, 9.549, 21.263], [2.734, 9.556, 18.883], [2.658, 7.806, 23.02], [7.943, 6.047, 21.068], [3.98, 7.912, 18.998], [6.724, 7.754, 19.27], [0.921, 9.609, 15.151], [7.946, 2.548, 21.07], [1.642, 9.074, 17.16], [3.95, 2.549, 22.65], [6.534, 4.301, 21.554], [4.09, 0.577, 18.95], [8.046, 5.948, 15.44], [5.418, 6.05, 21.26], [-0.149, 0.798, 23.071], [-0.149, 7.8, 23.073], [5.676, 0.838, 17.756], [9.306, 7.955, 19.02], [8.515, 2.687, 19.045], [4.032, 4.303, 19.308], [1.536, 4.14, 19.466], [2.697, 9.55, 21.062], [5.098, 7.797, 23.076], [1.472, 7.781, 19.401], [9.202, 2.548, 22.651], [4.379, 6.01, 17.582], [1.284, 4.303, 21.549], [1.664, 0.802, 19.415], [6.918, 4.318, 19.428], [1.305, 5.842, 17.61], [1.288, 0.8, 21.547], [0.166, 6.052, 21.258], [7.154, 2.509, 17.493], [6.538, 0.799, 21.556], [9.488, 4.543, 19.103], [6.762, 0.742, 19.477], [5.529, 7.659, 17.623], [8.215, 6.098, 18.896], [5.422, 2.55, 21.263], [6.841, 5.898, 17.371], [1.287, 7.801, 21.546], [0.171, 9.55, 21.257], [-0.151, 4.3, 23.073], [5.096, 4.3, 23.076], [9.287, 6.327, 17.033], [2.881, 2.475, 18.978], [9.2, 6.049, 22.65], [7.948, 9.543, 21.07], [5.258, 4.156, 15.871], [9.786, 2.925, 17.352], [1.993, 3.089, 17.215], [8.277, -0.742, 19.091], [2.695, 2.551, 21.066], [9.205, 9.546, 22.649], [7.909, 4.301, 23.024], [7.911, 0.801, 23.025], [0.26, 7.631, 17.669], [2.655, 4.305, 23.02], [4.149, 6.579, 14.942], [-0.13, 0.143, 13.946], [6.536, 7.799, 21.553], [2.691, 6.058, 21.064], [0.17, 2.551, 21.258], [2.659, 0.802, 23.019], [3.947, 6.051, 22.648], [5.099, 0.799, 23.076], [2.884, 6.026, 18.971], [8.089, 1.987, 12.992], [7.909, 7.798, 23.026], [5.513, 4.312, 17.919], [8.442, 0.943, 15.595], [8.474, 2.584, 16.193], [10.248, 7.356, 12.974], [6.356, 8.451, 14.098], [8.682, 0.622, 13.835], [7.675, 9.644, 14.07], [7.169, -0.676, 17.378], [2.743, 6.534, 13.225], [3.48, 2.633, 15.557], [4.511, 2.537, 17.638], [0.536, 4.132, 17.94], [8.092, 9.572, 15.856], [8.336, 4.056, 15.322], [0.651, 5.961, 12.325], [8.945, 6.82, 13.974], [2.725, 0.195, 15.234], [9.327, 0.846, 19.072], [2.294, 4.14, 11.843], [9.748, 9.002, 16.277], [6.899, 7.883, 15.72]]}, "run_times": ["melt and quench of 2 cells with the learned potential PET-MAD, 64 runs (164 atoms): 2,095 to 5,584 s each on 4 vCPUs (AMD EPYC, Intel Xeon).", "r²SCAN relaxation in VASP, 128 runs (164 atoms): 663 to 18,390 s each on 16 vCPUs (AMD EPYC, Intel Xeon).", "HSE06 single point in VASP, 4 runs (164 atoms): 1,049 to 1,639 s each on 16 vCPUs (AMD EPYC, Intel Xeon)."]}